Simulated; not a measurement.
{"formula": "Bi3GaS6", "space_group": "Cmc2_1", "property": "lattice thermal conductivity", "of": {"temperature_K": 300}, "method": {"name": "the phonons' Boltzmann equation with three-phonon, four-phonon and isotope scattering, and wave-like tunnelling between branches, on forces from r²SCAN+rVV10", "program": "The DFT code, phono3py 4.13 and FourPhonon 1.3, with our own scripts for the force constants", "known_error": "In our test of r²SCAN near 300 K on 7 crystals with such strongly damped phonons, it was typically a factor of 1.4 from the measured value, and mostly too low."}, "notes": ["The crystal is taken as perfectly ordered, and any mixing of its elements on one kind of site, as in a solid solution, would usually lower the conductivity, and greatly if their masses differ widely.", "The conductivity is a mean over directions, for the perfect lattice as it is at 0 K, whether or not that survives to this temperature.", "The force constants were fitted to the forces in 70 randomly displaced supercells, with Born charges found by perturbation theory with r²SCAN.", "The strongest bonds set the cubic forces' share, which says little of a loosely held atom.", "The carriers' medians are weighted by the heat that each mode carries, and that of the free path needn't be the product of the other two. These medians follow whichever modes still carry the heat, so more scattering can raise them.", "Branches are counted from the lowest at each wavevector.", "The phonons' mesh has 270 wavevectors, and a listed mode's share of the heat is that of all its equivalent wavevectors together. The modes nearest Γ also stand for the longer waves that the mesh misses, so their shares, and those of the lowest frequencies, depend on the mesh. The four-phonon rates are sampled at random, so the lifetime and share of a mode that is scattered mostly that way can be far off.", "Tunnelling between branches is in the conductivity, and is left out of the shares of the heat and of the medians.", "An element's sites are numbered in the order in which the structure lists them.", "Wavevectors q are in the reciprocal axes of the conventional cell. After ≡ comes the shortest equivalent one.", "The vibrations are calculated without spin–orbit coupling, which can shift them with such heavy atoms.", "The remaining notes are on the crystal's structure and ground state.", "Without spin–orbit coupling, the gap in r²SCAN+rVV10 of a compound of Pb, Bi or Po can be far wider than the real one, as it is in PbTe and Bi₂Te₃.", "With spin–orbit coupling a gap in r²SCAN+rVV10 is usually too narrow, so it needn't be nearer the real one than the gap without."], "caution": "Some of these results are doubtful; see the notes after them.", "structure": {"cell": {"a": 10.984, "b": 13.597, "c": 6.538}, "sites": [["Bi", "4a", 0, 0.1019, 0], ["Bi", "8b", 0.1861, 0.3959, 0.0706], ["Ga", "4a", 0, 0.3022, 0.6146], ["S", "4a", 0, 0.2798, 0.2744], ["S", "4a", 0, 0.4553, 0.7572], ["S", "8b", 0.1608, 0.028, 0.2877], ["S", "8b", 0.1639, 0.2353, 0.7826]], "relaxed_in": "r²SCAN+rVV10", "starting_structure": "a calculated one from the Alexandria database"}, "values": {"conductivity_W_per_m_K": 0.63, "conductivity_by_axis_W_per_m_K": {"a": 0.64, "b": 0.5, "c": 0.75}, "isotopically_pure_conductivity_W_per_m_K": 0.63, "conductivity_in_100_nm_grains_W_per_m_K": 0.58, "conductivity_by_axis_within_one_100_nm_grain_W_per_m_K": {"a": 0.58, "b": 0.48, "c": 0.69}, "frequency_below_which_heat_is_carried_in_100_nm_grains_cm-1": {"50%": 32, "90%": 164}, "percent_of_heat_by_the_lowest_three_branches_in_100_nm_grains": 49, "lattice_thermal_diffusivity_mm2_per_s": 0.4, "isochoric_heat_capacity_MJ_per_m3_K": 1.58, "heat_carriers": {"median_free_path_nm": 9.4, "median_speed_km_per_s": 1.5, "median_lifetime_ps": 6.1, "percent_of_heat_capacity_that_carries_half_the_heat": 0.62}, "frequency_below_which_heat_is_carried_cm-1": {"50%": 28, "90%": 149}, "percent_of_heat_by_frequency_cm-1": {"0 to 20": 24, "20 to 40": 40, "40 to 60": 8, "60 to 80": 6, "80 to 100": 5, "100 to 120": 3, "120 to 140": 3, "140 to 160": 2, "160 to 180": 2, "180 to 200": 2, "over 200": 5}, "percent_of_heat_by_branch": {"1": 18, "2": 27, "3": 10, "4": 9, "5": 1, "6": 1, "7 to 60": 35}, "modes_that_carry_the_most_heat": [{"branch": 3, "at": "q = (0, 0, 1/9)", "equivalent_wavevectors": 2, "frequency_cm-1": 23, "speed_km_per_s": 4.0, "lifetime_ps": 13, "percent_of_heat": 5.4}, {"branch": 2, "at": "q = (1/5, 1/3, 0)", "equivalent_wavevectors": 4, "frequency_cm-1": 20, "speed_km_per_s": 1.9, "lifetime_ps": 20, "percent_of_heat": 4.4}, {"branch": 4, "at": "q = (1/5, 0, 1/9)", "equivalent_wavevectors": 4, "frequency_cm-1": 32, "speed_km_per_s": 3.2, "lifetime_ps": 7.0, "percent_of_heat": 3.6}, {"branch": 2, "at": "q = (1/5, 0, 1/9)", "equivalent_wavevectors": 4, "frequency_cm-1": 16, "speed_km_per_s": 1.8, "lifetime_ps": 18, "percent_of_heat": 3.2}, {"branch": 3, "at": "q = (1/5, 0, 0)", "equivalent_wavevectors": 2, "frequency_cm-1": 24, "speed_km_per_s": 3.7, "lifetime_ps": 8.0, "percent_of_heat": 3.1}, {"branch": 2, "at": "q = (1/5, 1/3, 1/9)", "equivalent_wavevectors": 8, "frequency_cm-1": 22, "speed_km_per_s": 1.5, "lifetime_ps": 10, "percent_of_heat": 2.6}, {"branch": 4, "at": "q = (0, 1/3, 0)", "equivalent_wavevectors": 2, "frequency_cm-1": 29, "speed_km_per_s": 3.1, "lifetime_ps": 6.1, "percent_of_heat": 2.5}, {"branch": 1, "at": "q = (0, 0, 1/9)", "equivalent_wavevectors": 2, "frequency_cm-1": 10, "speed_km_per_s": 1.7, "lifetime_ps": 29, "percent_of_heat": 2.3}], "heat_capacity_weighted_anharmonic_linewidth_percent_of_frequency": 6.4, "cubic_forces_at_classical_thermal_displacements_percent_of_harmonic": 20, "four_phonon_percent_of_heat_carrying_phonons_scattering": 23, "tunnelling_percent_of_conductivity": 45}, "ground_state": {"method": "r²SCAN+rVV10", "program": "dft", "energy_above_hull_meV_per_atom": 34, "magnetic_order": "none"}, "notes_on_the_results": {"notes": ["The conductivity would be 18% higher without four-phonon scattering, and unchanged in the relaxation-time approximation.", "Our own correction for the longest sound waves, which phono3py's mesh samples poorly, gives 8% of the conductivity.", "The grains' walls are taken to scatter every phonon. The conductivity in grains includes 0.28 W/(m K) of tunnelling, which was calculated again with the walls' scattering added to the modes' widths. The values by axis within one grain include tunnelling.", "Tunnelling isn't calculated again for the mean values without four-phonon scattering and with one isotope of each element, but is held at 0.28 W/(m K).", "By the fitted force constants, the lowest optical mode at Γ is 30 cm⁻¹, moving the atoms mostly along a, with 97% of its kinetic energy on Bi (90% on Bi2); and the lowest mode of the waves that double the cell, at the zone-boundary point q = (1, 0, 0) ≡ (0, 1, 0), is 22 cm⁻¹, moving the atoms mostly along a, with 97% of its kinetic energy on Bi (74% on Bi2 and 23% on Bi1). Under 40 cm⁻¹ the fit can be off by tens of cm⁻¹, and can hide a weak instability. A mode can be low because its atoms are heavy, so these shares needn't show which atom is held most loosely.", "At 300 K its phonons are strongly damped. Heat then also shifts their frequencies, which is left out, and can change the value by a third or more.", "A separate calculation of its harmonic spectrum, by frozen waves, found no imaginary mode at its own wavevectors."]}, "run_times": {"this_property": ["Drawing of randomly displaced supercells: 2 s on 4 vCPUs (AMD EPYC).", "r²SCAN+rVV10 single point, 74 runs: from 9 s (60 atoms, 6 k-points) to 62 s (100 atoms, 9 k-points) on 16 vCPUs, summing to 30 min.", "r²SCAN DFPT permittivity and Born charges with their ground state (20 atoms, 36 k-points, further k-points of its own for the field's response): 52 s on 16 vCPUs (AMD EPYC).", "phono3py and FourPhonon, phonon Boltzmann transport with three-phonon scattering and randomly sampled four-phonon processes, after a fit of force constants to given forces (20 atoms, 270 three-phonon q-points): 5.0 min on 16 vCPUs (AMD EPYC).", "Together these used 9.5 vCPU-hours."]}}